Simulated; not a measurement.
{"formula": "Sc5Mg2Pd2Au", "space_group": "P4/mbm", "property": "Mössbauer parameters", "of": {"nucleus": "197Au"}, "method": {"name": "r²SCAN", "program": "dft", "known_error": "Those of linear gold(I) were 11 to 38% too small, and those of square-planar gold(III) up to 1.9 mm/s off, most of all where the measured one is near zero."}, "notes": ["Spin–orbit coupling is left out, which can move the gradients at and beside Au. In our tests it moved some heavy elements' by next to nothing, and Bi's in Bi₂Se₃ by over half.", "The line was fitted to shifts from −1.47 to +2.45 mm/s, so one outside that range may be further off."], "values": {"sites": {"Au": {"isomer_shift_mm_per_s": null, "quadrupole_splitting_mm_per_s": 1.38, "Vzz_1e21_V_per_m2": 13.0, "asymmetry": 0, "Vzz_axis": "along c"}}}, "structure": {"cell": {"a": 11.257, "c": 3.379}, "sites": [["Sc", "2c", 0, 0.5, 0.5], ["Sc", "8j", 0.069, 0.1959, 0.5], ["Mg", "4g", 0.174, 0.674, 0], ["Pd", "4g", 0.3679, 0.8679, 0], ["Au", "2a", 0, 0, 0]], "relaxed_in": "r²SCAN", "starting_structure": "a calculated one from the Alexandria database"}, "ground_state": {"method": "r²SCAN", "program": "dft", "energy_above_hull_meV_per_atom": 43, "magnetic_order": "none"}, "notes_on_the_results": {"notes": ["The parameters are for atoms at rest. Velocities are for the γ ray of 77.3 keV. The splitting has the sign of eQVzz, for the ground level's tabulated quadrupole moment Q of +547 mb (Stone, IAEA, INDC(NDS)-0833, 2021).", "At Au the isomer shift comes out as +6.88 mm/s.", "At Au, a coarser mesh of k-points changes the quadrupole splitting by 0.28 mm/s.", "By Löwdin's projections in the DFT code, Au's d orbitals hold 9.57 electrons, and dxy + dx²−y² − (dxz + dyz)/2 − dz² is 0.00, with z along the axis of Vzz. These counts move charge from anions to cations, so they compare only between sites with like neighbours, and to about 0.03 electron. A positive imbalance makes Vzz more positive, but uneven p orbitals, which aren't counted, often outweigh it.", "The isomer shift is against a source in Pt, from the density at the nucleus by a straight line that is fitted to the measured shifts of 12 sites. It misses those by nearly a fifth of their range, so the shift isn't given as a value."]}, "run_times": {"this_property": ["r²SCAN single point with electric field gradients (20 atoms, 416 k-points): 3.8 min on 4 vCPUs (Intel Xeon).", "r²SCAN single point with electric field gradients on a coarser k-mesh as a check (20 atoms, 256 k-points): 1.7 min on 4 vCPUs (Intel Xeon).", "r²SCAN single point (20 atoms, 256 k-points): 49 s on 16 vCPUs (Intel Xeon).", "Together these used 35 vCPU-minutes."]}}